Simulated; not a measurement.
{"formula": "C4H6FO6Tb", "space_group": "C2/m", "property": "lattice thermal conductivity", "of": {"temperature_K": 300}, "method": {"name": "harmonic phonons by finite displacements in r²SCAN+rVV10", "program": "Our DFT code for the forces and phonopy 4.13 for the interpolation, with our own scripts for the force constants and sums", "known_error": "In our tests of r²SCAN, 11 of 136 crystals with a measured structure had an imaginary mode, and in 7 crystals whose lowest mode was at 20i to 73i cm⁻¹, VASP's lay within 9 cm⁻¹ of it."}, "notes": ["Wavevectors q are in the reciprocal axes of the conventional cell. After ≡ comes the shortest equivalent one.", "Our tests of these vibrations against measurement had no crystal with a partly filled 4f shell in the core.", "The remaining notes are on the crystal's structure and ground state.", "Tb is calculated as trivalent, with its 4f electrons held in the core, so their moment and levels are left out. Its PAW file is pslibrary's, regenerated with an added f projector that was set by agreement with VASP.", "Tb's filled 4f level can really lie above the anions' bands, and narrow the gap greatly.", "The gap in r²SCAN+rVV10 is usually too narrow, unless a real 4f level lies inside it."], "values": {"conductivity_W_per_m_K": null}, "structure": {"cell": {"a": 9.07, "b": 9.742, "c": 8.84, "beta": 119.51}, "sites": [["Tb", "4i", 0.1002, 0, 0.2368], ["H", "8j", 0.0497, 0.391, 0.2437], ["H", "8j", 0.1225, 0.3362, 0.958], ["H", "8j", 0.1693, 0.0778, 0.5856], ["C", "8j", 0.0874, 0.3755, 0.8287], ["C", "8j", 0.132, 0.2713, 0.7308], ["O", "4i", 0.2062, 0, 0.5423], ["O", "4i", 0.3255, 0, 0.16], ["O", "8j", 0.0793, 0.15, 0.7208], ["O", "8j", 0.2188, 0.3091, 0.6634], ["F", "4g", 0, 0.1319, 0]], "relaxed_in": "r²SCAN+rVV10", "starting_structure": "a measured one from the Crystallography Open Database"}, "ground_state": {"method": "r²SCAN+rVV10", "program": "our DFT code", "energy_above_hull_meV_per_atom": 132, "magnetic_order_without_4f_moments": "none"}, "notes_on_the_results": {"notes": ["No conductivity was calculated, since the Boltzmann equation needs every phonon to be real.", "There are imaginary modes at 6 of the 6 wavevectors that were calculated. The lowest calculated mode is 130i cm⁻¹ at the zone-boundary point q = (1, 0, 0) ≡ (0, 1, 0). It has 44% of its kinetic energy on H, 35% on O and 14% on C. H moves furthest. So the crystal would distort at 0 K, unless zero-point motion prevents it. Heat can make such a structure stable, which harmonic phonons can't show.", "The remaining notes are on the crystal's structure and ground state.", "Its volume ends 6% smaller than in the measured structure from which it began. The calculation leaves out thermal and zero-point expansion."]}, "run_times": {"this_property": ["Our DFT code, r²SCAN+rVV10 single point, 256 runs: from 12 s (36 atoms, 4×4×4 k-mesh) to 85 s (72 atoms, 32 k-points) on 16 vCPUs, summing to 2.3 h.", "Our DFT code, r²SCAN DFPT permittivity and Born charges with their ground state (36 atoms, 32 k-points): 2.3 min on 16 vCPUs (AMD EPYC).", "phonopy, phonon spectrum and thermal properties from given force constants (36 atoms): 16 s on 4 vCPUs (AMD EPYC).", "phonopy, phonon density of states from given force constants (36 atoms): 6 s on 4 vCPUs (AMD EPYC).", "Together these used 37 vCPU-hours."]}}